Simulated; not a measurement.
{"formula": "Pd2CuAgAu4", "space_group": "P4/mmm", "property": "plasma frequency and Fermi velocity", "method": {"name": "r²SCAN", "program": "The DFT code and BoltzTraP2 26.3.1", "known_error": "In our tests on 28 metals, its plasma frequencies missed the measured ones by 13% in the median and were mostly too high, most of all in the magnets Fe and FeSn, at 1.7 and 2.6 times the measured."}, "notes": ["BoltzTraP2 interpolated the bands from 1800 irreducible k-points. The sums over the Fermi surface are at 300 K, without spin–orbit coupling. The plasma frequency is Drude's, unscreened. All electrons are taken to have one mean free path λ, which isn't calculated. Correlations that make electrons heavier are left out."], "structure": {"cell": {"a": 4.073, "c": 7.757}, "sites": [["Pd", "1a", 0, 0, 0], ["Pd", "1d", 0.5, 0.5, 0.5], ["Cu", "1b", 0, 0, 0.5], ["Ag", "1c", 0.5, 0.5, 0], ["Au", "4i", 0, 0.5, 0.2593]], "relaxed_in": "r²SCAN", "starting_structure": "a calculated one from the Alexandria database"}, "values": {"plasma_frequency_eV": 6.96, "rms_fermi_velocity_1e5_m_per_s": 9.89, "resistivity_times_mean_free_path_1e-16_ohm_m2": 10.5, "lowest_plasma_frequency_eV": 6.59, "highest_plasma_frequency_eV": 7.15, "resistivity_times_mean_free_path_along_best_axis_1e-16_ohm_m2": 10.0, "resistivity_times_mean_free_path_along_worst_axis_1e-16_ohm_m2": 11.6}, "ground_state": {"method": "r²SCAN", "program": "dft", "energy_above_hull_meV_per_atom": 14, "magnetic_order": "none"}, "notes_on_the_results": {"notes": ["The plasma frequency is 7.15 eV in the ab plane and 6.59 along c, with a root mean square of 6.96. On their own k-mesh, these sums have 0.31 states per eV and atom at the Fermi level.", "The resistivity times λ is 10.0 × 10⁻¹⁶ Ω m² in the ab plane and 11.6 along c, with a harmonic mean of 10.5.", "The remaining notes are on the crystal's structure and ground state.", "The crystal's relaxation began in space group P2/m with 8 atoms in the primitive cell, and ended within 0.03 Å of the higher symmetry of space group P4/mmm."]}, "run_times": {"this_property": ["r²SCAN single point with band energies (8 atoms, 392 k-points, bands at 117 k-points): 25 s on 4 vCPUs (AMD EPYC).", "r²SCAN single point with band energies, 7 runs (8 atoms, 392 k-points): from 11 s (bands at 276 k-points) to 19 s (bands at 700 k-points) on 16 vCPUs (AMD EPYC), summing to 1.9 min.", "BoltzTraP2, band interpolation and Boltzmann transport, 4 runs (8 atoms): from 13 s (6 bands, 276 irreducible k-points) to 27 s (6 bands, 1,800 irreducible k-points) on 4 vCPUs (AMD EPYC), summing to 71 s.", "Together these used 36 vCPU-minutes."]}}